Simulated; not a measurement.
{"formula": "RbKTiCl6", "space_group": "P312", "property": "relaxed structure and formation energy", "method": {"name": "r²SCAN+rVV10", "program": "dft"}, "notes": ["A learned potential took the relaxation's first steps, and DFT finished it. No distortion of lower symmetry was looked for, except any that an order of spins or orbitals brings, so the crystal may be unstable against one.", "The hull is built from a list of measured and predicted phases of these elements, in the same method. Most of those were relaxed by a learned potential and then loosely by DFT, which in a few left the potential's cell as it was.", "In our tests the cohesive energies of 22 transition metals missed by 0.4 eV per atom on average, and a compound carries its elements' errors in proportion.", "Our list of phases has no other structure of this formula, so none was compared.", "The gap of a halide in r²SCAN+rVV10 is typically 25 to 35% too narrow, by our tests."], "values": {"formation_energy_eV_per_atom": -2.079, "energy_above_hull_meV_per_atom": 93, "cohesive_energy_eV_per_atom": 3.69, "band_gap_eV": 2.62, "gap_is_direct": false, "least_direct_gap_eV": 2.66, "density_g_per_cm3": 2.22, "volume_Å3_per_atom": 31.96, "magnetic_order": "none", "dimensions_of_bonding": 3, "is_polar": false, "nearest_neighbours_Å": {"Ti–Cl": 2.35, "K–Cl": 3.06, "Rb–Cl": 3.25}, "neighbours": {"Rb": "6 Cl at 3.25 Å [RbCl₆ octahedron, angles 75 to 98°]", "K": "6 Cl at 3.06 Å", "Ti": "6 Cl at 2.35 Å [TiCl₆ octahedron]", "Cl": "1 Ti at 2.35 Å, 1 K at 3.06 Å and 1 Rb at 3.25 Å"}, "lowest_mixture_of_other_formulas": [{"formula": "K2TiCl6", "space_group": "Fm-3m", "share_of_atoms": 0.5, "formation_energy_eV_per_atom": -2.151, "structure_is_from": "the Materials Project"}, {"formula": "Rb2TiCl6", "space_group": "Fm-3m", "share_of_atoms": 0.5, "formation_energy_eV_per_atom": -2.192, "structure_is_from": "the Materials Project"}], "energy_above_that_mixture_meV_per_atom": 93}, "structure": {"cell": {"a": 7.332, "c": 6.179}, "sites": [["Rb", "1a", 0, 0, 0], ["K", "1d", "1/3", "2/3", 0.5], ["Ti", "1f", "2/3", "1/3", 0.5], ["Cl", "6l", 0.4069, 0.0711, 0.7212]], "relaxed_in": "r²SCAN+rVV10", "before_relaxation": {"source": "a calculated one from the Alexandria database", "space_group": "P312", "cell": {"a": 7.424, "c": 6.638}, "sites": [["Rb", "1a", 0, 0, 0], ["K", "1d", "1/3", "2/3", 0.5], ["Ti", "1f", "2/3", "1/3", 0.5], ["Cl", "6l", 0.4068, 0.0741, 0.7074]]}}, "notes_on_the_results": {"notes": ["The formation energy is relative to bcc Rb, bcc K, ω-Ti (lower in r²SCAN+rVV10 than its usual form) and Cl₂ molecules.", "No moments survive from a start with parallel spins.", "The band gap is indirect, from a point near k = (0.51, −0.03, 0.27) to Γ. The least direct gap lies at Γ. Here k is in the reciprocal axes of the conventional cell."], "on_the_method": {"known_error": "On compounds with a large volume per atom in our tests, it missed measured formation enthalpies by 0.06 eV per atom and volumes by 1.7% on average. Its competing phases and elements may have used any of our builds. Put on one zero, their energies agreed within 0.13 meV per atom in nine of ten, but about one magnetic run in fifty ended in another state."}}, "run_times": {"relaxation_and_ground_state": ["The learned potential PET-MAD, first guess at the structure, which DFT may not use (9 atoms): 13 s on 4 vCPUs (AMD EPYC).", "r²SCAN+rVV10 single point, 2 runs (9 atoms): 20 s (150 k-points) and 28 s (4×4×4 k-mesh, spin-polarised) on 4 vCPUs (Intel Xeon).", "r²SCAN+rVV10 relaxation, 2 runs (9 atoms, 4×4×4 k-mesh): 21 s (2 steps) and 33 s (6 steps) on 4 vCPUs (Intel Xeon).", "r²SCAN+rVV10 single point with band energies, 2 runs (9 atoms, 4×4×4 k-mesh): 17 s (bands at 16 k-points) and 25 s (bands at 49 k-points) on 4 vCPUs (Intel Xeon).", "Together these used 10 vCPU-minutes."]}}